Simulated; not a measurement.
{"formula": "CeNpS3", "space_group": "Pnma", "property": "band gap", "method": {"name": "HSE06, without phonons or spin–orbit coupling", "program": "dft", "known_error": "In our tests HSE06 gave no result for about one crystal in 500."}, "notes": ["The remaining notes are on the crystal's structure and ground state.", "r²SCAN leaves the 4f electron of trivalent Ce at the Fermi level, which can make an insulator a metal. A partly filled 4f shell has several states in r²SCAN, and a calculation can end in one that is up to 0.1 eV per atom above the lowest.", "A partly filled 5f shell has several states in r²SCAN, and a calculation can end in one that is up to 0.1 eV per atom above the lowest, with another gap and another ranking of the magnetic orders.", "The ground state's moments on neptunium are the spins alone, without the orbital moments that spin–orbit coupling brings. The real moments on neptunium, and their order, may be quite different, or they may vanish.", "r²SCAN puts the filled 5f levels of neptunium too high and the empty ones too low, so the real gap may be much wider than r²SCAN's.", "r²SCAN can choose the wrong magnetic order, or give one to a crystal that really has none."], "caution": "The crystal's structure or ground state is in some doubt; see the notes after the results.", "values": {"band_gap_eV": null}, "structure": {"cell": {"a": 7.534, "b": 4.078, "c": 15.5}, "sites": [["Ce", "4c", 0.1388, 0.25, 0.2051], ["Np", "4c", 0.2644, 0.25, 0.9569], ["S", "4c", 0.0111, 0.25, 0.3932], ["S", "4c", 0.1499, 0.25, 0.7815], ["S", "4c", 0.3743, 0.25, 0.5651]], "relaxed_in": "r²SCAN", "starting_structure": "a calculated one from the Alexandria database"}, "ground_state": {"method": "r²SCAN", "program": "dft", "energy_above_hull_meV_per_atom": 5, "band_gap_eV": 0.26, "magnetic_order": "antiferromagnetic", "kind_of_order_is_decided_in_this_method": false}, "notes_on_the_results": {"notes": ["HSE06 gave no result. The electrons did not reach self-consistency.", "The remaining notes are on the crystal's structure and ground state.", "The magnetic order is undecided, since the lowest states are too close to rank with confidence.", "In its magnetic order, a distortion shifts atoms by up to 0.01 Å, which is averaged out in the structure that is given."]}, "run_times": {"this_property": ["HSE06 single point with band energies, with its SCF unconverged, 4 runs (40 atoms, 6 k-points, bands at 7 k-points, spin-polarised): 4.3 to 23 min each on 32 vCPUs (Intel Xeon), summing to 45 min.", "PBEsol+U single point, with its SCF unconverged (40 atoms, 4 k-points, spin-polarised): 8.7 min on 16 vCPUs (AMD EPYC).", "PBEsol+U single point, with its SCF unconverged (40 atoms, 4 k-points, spin-polarised): 4.8 min on 4 vCPUs (Intel Xeon).", "PBEsol+U single point (40 atoms, 4 k-points, spin-polarised): 9.5 min on 16 vCPUs (AMD EPYC).", "PBEsol+U single point (40 atoms, 4 k-points, spin-polarised): 11 min on 4 vCPUs (AMD EPYC).", "PBEsol+U search for the lowest filling of the orbitals, with its SCF unconverged (40 atoms, 4 k-points, spin-polarised, light settings): 21 min on 4 vCPUs (Intel Xeon).", "Together these used 32 vCPU-hours."]}}